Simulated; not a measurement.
{"formula": "Ba2MnO3", "space_group": "C2/c", "property": "vacancy", "of": {"defect": "Ba vacancy", "site": ["Ba", "8f", 0.2292, 0.2056, 0.3498], "charge": 0}, "method": {"name": "r²SCAN+U (U = 1.7 eV on Mn) supercell, relaxed in a fixed cell", "program": "dft", "known_error": ""}, "notes": ["It is in an antiferromagnetic supercell of 72 atoms that repeats every 10.5 Å.", "In the compound the chemical potential of Ba is at most its element's, and wherever it is lower, the vacancy costs less by as much.", "Only the neutral defect was calculated, though in a crystal with a gap a charged one may cost less.", "An element's sites are numbered in the order in which the structure lists them.", "The remaining notes are on the crystal's structure and ground state.", "A measured crystal that otherwise matches it is reported with a distortion to a lower symmetry, which the calculated one lacks.", "In our tests on oxides of divalent Mn or Ni, the gap in r²SCAN with a U was mostly too narrow, by up to 1.8 eV.", "r²SCAN+U can choose the wrong magnetic order, or give one to a crystal that really has none."], "values": {"formation_energy_with_its_atom_put_in_its_element_eV": 4.35, "element_as": "bcc Ba (space group Im-3m)", "change_of_net_moment_muB": 0.0}, "structure": {"cell": {"a": 5.825, "b": 11.6, "c": 12.696, "beta": 93.76}, "sites": [["Ba", "8f", 0.2292, 0.2056, 0.3498], ["Ba", "8f", 0.2353, 0.1052, 0.9262], ["Mn", "8f", 0.2156, 0.4967, 0.8323], ["O", "4e", 0, 0.005, 0.25], ["O", "4e", 0, 0.3929, 0.25], ["O", "8f", 0.1842, 0.3268, 0.8683], ["O", "8f", 0.2276, 0.0979, 0.5357]], "relaxed_in": "r²SCAN+U (U = 1.7 eV on Mn)", "starting_structure": "a measured one from the Crystallography Open Database"}, "ground_state": {"method": "r²SCAN+U", "program": "dft", "energy_above_hull_meV_per_atom": 0, "magnetic_order": "antiferromagnetic"}, "notes_on_the_results": {"notes": ["Of the sites that DFT relaxed, the cheapest is Ba1.", "Relaxing moves the nearest atoms: 6 O by 0.10 to 0.55 Å outwards. The distances that shorten by 0.4 Å or more, to under 3.6 Å, are 1 Ba–O from 3.22 to 2.78 Å, 1 O–O from 3.40 to 2.97 Å and 1 O–O from 3.80 to 3.39 Å.", "The crystal's gap in r²SCAN+U is 2.74 eV, and the vacancy leaves 2.0 empty states in it, about 1.4 eV above the valence band. Its filled levels lie up to about 0.1 eV above the valence band.", "If Ba's charge in the crystal is +2, as was assumed, its vacancy leaves two holes. A U can hold them on single atoms, so relaxations were started with them on chosen atoms, and with none chosen. In the lowest, they go mainly to 1 Mn at 3.7 Å and 1 Mn at 4.7 Å from the empty site. The moment within those atoms' spheres is 3.0 to 3.1 μB, against 3.9 in the crystal. Of the four starts, three ended in that state. The start on 1 Mn at 3.3 Å and 1 Mn at 3.5 Å ended with them on 1 Mn at 3.5 Å and 1 Mn at 3.7 Å, 0.03 eV higher, and with a net moment of 2.0 μB in the cell against the lowest's 0.0. No start put a lone hole on a single anion. Other placements may be lower.", "One Ba lies 7.9 Å away, about as far as the supercell reaches, yet its bond to one O, which is 5.9 Å from the defect, goes from 2.93 to 2.80 Å. So the distortion may be that of the defect and its copies together, and a lone one's may differ. A learned potential (PET-OMat) gave DFT its first guesses. It also pushed the atoms around this vacancy to look for other minima, and the lowest that it reached in that way led DFT to a higher form. Two further starting structures for DFT, on one of the sites, had a new bond between two of the vacancy's anions. Those gave no clearly lower form. Also relaxed: another Ba1 from its first guess, at the same energy (its largest move is O's 0.57 Å and its shortest new contact is Ba–O at 2.78 Å); another Ba1 from a pushed guess, 0.03 eV higher (its largest move is O's 0.58 Å and its shortest new contact is Ba–O at 2.71 Å); Ba1 from a pushed guess, 0.03 eV higher (its largest move is O's 0.58 Å and its shortest new contact is Ba–O at 2.71 Å); Ba2, 0.14 eV higher; another Ba2, 0.14 eV higher; Ba1 from a starting structure with bonded anions, 0.32 eV higher.", "The remaining notes are on the crystal's structure and ground state.", "The crystal's relaxation began in space group Cc with 24 atoms in the primitive cell, and ended within 0.03 Å of the higher symmetry of space group C2/c."]}, "run_times": {"this_property": ["The learned potential PET-OMat, relaxations of a supercell with a vacancy (71 atoms, 4 defect positions): 2.1 min on 16 vCPUs (AMD EPYC).", "r²SCAN+U relaxation in a fixed cell, 29 runs (9 k-points, spin-polarised): from 83 s (72 atoms, 5 steps) to 5.4 min (71 atoms, 12 steps) on 16 vCPUs (AMD EPYC), summing to 1.8 h.", "r²SCAN+U single point, 8 runs (spin-polarised): from 20 s (24 atoms, 27 k-points) to 2.1 min (71 atoms, 18 k-points) on 16 vCPUs (AMD EPYC), summing to 12 min.", "Together these used 33 vCPU-hours.", "Its runs, timed or not, include those on the perfect crystal, but not any shared ones behind its element's energy."]}}